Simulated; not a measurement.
{"formula": "AgCuAl2Te4", "space_group": "I-4", "property": "effective masses", "method": {"name": "r²SCAN+rVV10 without spin–orbit coupling or phonons, as the bare bands' conductivity masses, averaged over each edge's carriers at 300 K", "program": "The DFT code and BoltzTraP2 26.3.1", "known_error": "In our tests against HSE06 with spin–orbit coupling, r²SCAN's mean masses were 8% off for the electrons of 12 semiconductors and 13% off for the holes of nine, which were mostly too light."}, "notes": ["A carrier's mass is the harmonic mean over directions.", "The distance to the next band is the least at one k-point, among the states within 0.1 eV of the edge.", "Spin–orbit coupling on its heavy atoms can change the masses markedly.", "The remaining notes are on the crystal's structure and ground state.", "r²SCAN+rVV10 puts Cu's and Ag's filled d levels too high, so such a compound's gap is typically 0.6 to 1.1 eV too narrow, and can close.", "With spin–orbit coupling a gap in r²SCAN+rVV10 is usually too narrow, so it needn't be nearer the real one than the gap without."], "structure": {"cell": {"a": 6.161, "c": 12.047}, "sites": [["Ag", "2a", 0, 0, 0], ["Cu", "2c", 0, 0.5, 0.25], ["Al", "2b", 0, 0, 0.5], ["Al", "2d", 0, 0.5, 0.75], ["Te", "8g", 0.2372, 0.2445, 0.3693]], "relaxed_in": "r²SCAN+rVV10", "starting_structure": "a calculated one from the Open Quantum Materials Database"}, "values": {"electron_mass_mₑ": 0.16, "electron_masses_by_direction_mₑ": {"in the ab plane": 0.16, "along c": 0.16}, "electron_density_of_states_mass_mₑ": 0.15, "effective_density_of_conduction_states_at_300_K_per_cm3": 1.5e+18, "conduction_bottom_at": "Γ", "distance_to_the_next_conduction_band_eV": 0.31, "hole_mass_mₑ": 0.64, "hole_masses_by_direction_mₑ": {"in the ab plane": 0.69, "along c": 0.54}, "hole_density_of_states_mass_mₑ": 0.76, "effective_density_of_valence_states_at_300_K_per_cm3": 1.7e+19, "valence_top_at": "Γ", "distance_to_the_next_valence_band_eV": 0.04}, "ground_state": {"method": "r²SCAN+rVV10", "program": "dft", "energy_above_hull_meV_per_atom": 7, "magnetic_order": "none"}, "run_times": {"this_property": ["r²SCAN+rVV10 single point with band energies (8 atoms, 36 k-points, bands at 39 k-points): 55 s on 4 vCPUs (Intel Xeon).", "r²SCAN+rVV10 single point with band energies, 5 runs (8 atoms, 36 k-points): from 17 s (bands at 233 k-points) to 23 s (bands at 266 k-points) on 16 vCPUs (AMD EPYC), summing to 1.7 min.", "BoltzTraP2, band interpolation and Boltzmann transport (8 atoms, 6 bands, 765 irreducible k-points): 20 s on 4 vCPUs (Intel Xeon).", "Together these used 32 vCPU-minutes."]}}